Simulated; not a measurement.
{"material": "amorphous SiO₂/largely crystalline HfO₂ with an oxide layer of 75% V and 25% Sc", "family": "dipole layers between amorphous silica and largely crystalline hafnia", "design": {"dopant": "V", "codopant": "Sc", "share": 25}, "added_cations_1e14_per_cm2": {"Sc": 1.81, "V": 5.44}, "method": "Learned potentials made this structure. NEP89 quenched the two films, and PET-MAD relaxed them, and then, with every mass set to 25 u, melted the middle of the stack at 5000 K, held it at 3200 K for 4.5 ps, cooled it to 1400 K in 9 ps and then to 100 K, and relaxed it. r²SCAN at 500 eV (PAW, Γ point, dipole correction) then relaxed it for up to 12 steps, towards 0.12 eV/Å. Atoms tagged 0 stayed where the potentials put them, and those tagged 2 moved as one body. The undoped stacks' and crystalline oxides' values were calculated beforehand in the DFT code, with the same PAW files. A threshold shift is the vacuum step of a blank, which is the same stack with a layer of HfO₂, less this stack's.", "check_against_measurements": "This method missed its check: for six elements, differences between mean shifts were 0.32 V off, where 0.25 was allowed and predicting no change gives 0.44. That supports a large change's direction, and not its size. The other quantities are unchecked. Measured with Sc alone, in other stacks: −0.05 V for a whole film of its oxide, with fixed charge taken out (Adachi et al., ECS Transactions 11(4), 157, 2007). No measured shift was compared for V.", "limits": "There is no silicon channel, gate metal or fixed charge, and the layer was put at the interface by hand. The potentials have no explicit long-range electrostatics. PET-MAD's energies favour large dipoles more than r²SCAN's do, so it probably exaggerates differences between layers. The slab's free faces can set its gap. The melt's height is fixed by an assumed volume for each oxide, which the added thickness mostly repeats.", "note": "This is one small glass. Its step scatters from glass to glass by 0.6 to 1.2 V, depending on the layer, so only the mean of many is a prediction. A state's shares are as the DFT code divides it among the atoms, and another division would give other shares.", "zero_of_the_shifts": "The blank only adds HfO₂ to HfO₂, which should shift nothing, yet its vacuum step lies 0.26 ± 0.05 V from that of the stack with no layer, for an unknown cause. So the zero of these shifts is unsure by about that much, and those from the blank were mostly more negative than the measured ones. This layer's mean shift is negative from the blank and positive from the stack with no layer, so the calculation doesn't show which way it moves a threshold.", "threshold_shift_of_all_cells_V": {"mean": -0.127, "standard_error": 0.072, "cells": 121, "mean_from_the_stack_with_no_layer": 0.141}, "r2SCAN": {"vacuum_step_hafnia_less_silica_eV": -0.953, "slab_gap_eV": 1.493, "highest_filled_state_shares": {"O": 0.95, "Si": 0.0, "Hf": 0.05, "V": 0.0, "Sc": 0.0}, "lowest_empty_state_shares": {"O": 0.24, "Si": 0.0, "Hf": 0.03, "V": 0.72, "Sc": 0.0}, "threshold_shift_V": -0.971, "largest_force_left_eV_per_angstrom": 0.115, "dopants": {"Sc": {"effective_coordination_number": 4.34, "oxygen_bond_angstrom": 2.01, "share_of_its_oxygens_on_Si": 0.4, "share_of_its_oxygens_on_Hf": 0.3}, "V": {"effective_coordination_number": 3.97, "oxygen_bond_angstrom": 1.726, "share_of_its_oxygens_on_Si": 0.29, "share_of_its_oxygens_on_Hf": 0.54}}, "Si_O_Si_bridges": 40, "oxygens_on_one_Si": 16, "O_O_bonds": 0}, "structure_from_the_learned_potentials": {"cell_angstrom": [10.5, 10.5, 30.0], "elements": "O O O O O Si O Si O O O O Si O Si O Si O Si O O O O Si O Si Si Si O Si O O O Si O Si Si O Si Si O O Si O O Si O Si O O O O O O O Si Si O O O O Si O O O O O O Si O O Si O O O O Hf O Hf Hf Hf Hf O O O O O O O Hf O O O O O O Hf O Hf Hf O O O O O O Hf O O O O Hf O Hf O O O Hf O Hf O O O O Hf O O O O O Hf Hf Hf O O Hf Hf O O Hf O Hf Hf Hf V Sc O V V O V O O O O O O O O O O O O Sc O O V O O V", "tags": "11101000101010011001111111101001000111111101001000110011101000000100001011211122222121222121112122121111212211212121222222112212221211111211211211111111111111111111111111", "positions_angstrom": [[5.353, 0.547, 10.703], [2.531, 7.852, 10.273], [3.668, 8.804, 12.698], [7.817, 4.798, 8.226], [7.881, 3.858, 12.857], [1.522, 1.25, 6.476], [5.402, 3.393, 7.969], [4.64, 0.647, 6.607], [7.862, 0.063, 11.517], [2.52, 8.545, 5.656], [3.481, 4.506, 9.945], [1.077, 5.396, 6.956], [4.228, 0.739, 9.598], [9.558, 6.74, 8.188], [8.636, 4.002, 7.07], [9.666, 0.952, 9.67], [3.092, 7.578, 11.798], [3.071, 0.876, 6.362], [10.462, 2.067, 8.829], [3.027, 10.183, 9.557], [8.206, 6.16, 14.677], [7.912, 7.138, 9.944], [5.976, 0.431, 17.022], [7.717, 3.974, 11.267], [8.051, 2.491, 10.729], [1.79, 6.502, 14.26], [6.292, 10.229, 11.705], [1.106, 8.886, 6.373], [9.214, 5.665, 20.775], [4.436, 5.568, 5.974], [0.708, 10.421, 5.913], [0.9, 3.028, 9.846], [4.964, 9.688, 5.973], [10.241, 6.297, 6.768], [1.336, 2.779, 5.87], [7.888, 7.772, 14.201], [5.402, 5.389, 11.971], [5.154, 4.763, 13.432], [2.443, 3.248, 10.35], [8.909, 1.191, 11.102], [4.211, 6.408, 11.598], [8.847, 4.905, 10.488], [2.011, 4.146, 6.502], [10.054, 1.16, 12.291], [1.316, 8.785, 8.0], [4.153, 4.334, 8.454], [5.761, 0.12, 13.185], [5.995, 3.208, 6.445], [0.04, 7.7, 5.99], [4.352, 5.691, 7.595], [2.059, 4.879, 14.326], [1.839, 6.98, 12.712], [7.597, 3.036, 6.339], [9.241, 5.176, 6.101], [6.271, 7.812, 14.256], [3.776, 2.046, 16.857], [7.406, 7.552, 11.427], [9.753, 3.099, 7.811], [8.415, 8.022, 12.667], [5.626, 4.54, 5.58], [3.855, 8.33, 7.894], [4.02, 8.399, 6.265], [4.667, 7.1, 5.528], [5.421, 1.825, 5.841], [1.115, 1.322, 8.021], [6.248, 8.672, 11.271], [2.792, 3.655, 7.856], [5.012, 0.698, 8.191], [2.661, 8.774, 8.917], [3.067, 4.83, 5.46], [6.109, 4.319, 10.902], [8.626, 5.834, 9.156], [10.36, 8.575, 17.79], [4.448, 5.412, 18.466], [2.235, 2.0, 24.538], [5.053, 3.002, 17.42], [2.718, 8.855, 20.232], [2.657, 0.335, 20.735], [7.485, 8.398, 24.111], [2.233, 5.812, 23.016], [0.484, 8.399, 24.114], [0.485, 3.148, 24.113], [7.485, 6.925, 22.723], [8.984, 6.503, 17.31], [0.484, 9.65, 22.529], [0.404, 2.977, 18.897], [0.485, 1.676, 22.724], [5.736, 7.253, 24.537], [0.485, 4.4, 22.531], [5.9, 7.164, 19.303], [9.232, 9.692, 24.485], [5.833, 0.576, 20.882], [2.141, 5.517, 20.939], [2.176, 0.46, 13.281], [9.233, 2.0, 24.537], [8.309, 1.032, 15.927], [3.985, 8.398, 24.115], [7.483, 1.675, 22.723], [4.025, 10.333, 14.031], [5.734, 5.812, 23.015], [3.25, 9.152, 18.268], [10.46, 1.032, 17.422], [5.561, 3.238, 20.316], [3.856, 1.026, 18.178], [2.234, 7.251, 24.54], [2.946, 3.154, 20.11], [5.733, 0.562, 23.013], [9.234, 7.251, 24.539], [5.672, 5.463, 16.067], [4.14, 7.437, 20.149], [3.982, 4.398, 22.532], [9.935, 7.265, 19.212], [7.484, 9.649, 22.528], [4.873, 7.321, 15.494], [3.982, 9.648, 22.53], [5.902, 5.723, 20.868], [2.232, 9.693, 24.488], [2.234, 0.563, 23.014], [0.485, 6.926, 22.724], [9.234, 0.563, 23.012], [5.734, 2.002, 24.538], [5.734, 4.444, 24.49], [8.323, 10.345, 18.478], [7.746, 7.911, 19.856], [7.484, 3.147, 24.114], [3.984, 1.676, 22.725], [0.475, 5.675, 18.834], [3.984, 6.924, 22.727], [7.482, 4.399, 22.53], [2.231, 4.442, 24.49], [4.142, 1.591, 20.131], [9.234, 5.812, 23.015], [7.437, 9.882, 20.29], [7.802, 2.436, 18.315], [2.997, 7.077, 15.117], [9.458, 9.863, 16.703], [3.926, 4.818, 20.45], [9.234, 4.441, 24.487], [9.064, 3.109, 20.553], [9.436, 1.563, 19.192], [5.735, 9.693, 24.487], [0.38, 4.42, 20.328], [7.374, 4.144, 20.434], [3.984, 3.147, 24.115], [7.136, 1.763, 16.795], [6.881, 4.494, 14.333], [5.457, 7.78, 17.366], [9.556, 5.95, 15.874], [5.638, 4.619, 17.538], [0.13, 10.278, 14.888], [4.782, 9.612, 17.627], [4.372, 9.299, 15.749], [0.401, 6.789, 15.072], [3.936, 1.37, 15.415], [2.333, 3.295, 11.987], [0.009, 4.43, 12.743], [6.757, 6.281, 12.165], [2.523, 3.013, 16.89], [8.519, 8.674, 15.348], [0.743, 2.39, 14.511], [9.092, 0.415, 20.838], [5.689, 9.356, 19.109], [9.922, 4.342, 16.062], [0.632, 2.844, 16.892], [3.441, 2.066, 9.959], [6.964, 5.143, 18.559], [1.274, 3.72, 13.323], [0.968, 8.128, 20.165], [6.893, 3.137, 15.81], [0.594, 0.819, 13.702]]}, "structure_after_r2SCAN": {"cell_angstrom": [10.5, 10.5, 30.0], "elements": "O O O O O Si O Si O O O O Si O Si O Si O Si O O O O Si O Si Si Si O Si O O O Si O Si Si O Si Si O O Si O O Si O Si O O O O O O O Si Si O O O O Si O O O O O O Si O O Si O O O O Hf O Hf Hf Hf Hf O O O O O O O Hf O O O O O O Hf O Hf Hf O O O O O O Hf O O O O Hf O Hf O O O Hf O Hf O O O O Hf O O O O O Hf Hf Hf O O Hf Hf O O Hf O Hf Hf Hf V Sc O V V O V O O O O O O O O O O O O Sc O O V O O V", "tags": "11101000101010011001111111101001000111111101001000110011101000000100001011211122222121222121112122121111212211212121222222112212221211111211211211111111111111111111111111", "positions_angstrom": [[5.313, 0.518, 10.701], [2.538, 7.857, 10.263], [3.694, 8.802, 12.673], [7.817, 4.798, 8.226], [7.932, 3.797, 12.715], [1.522, 1.25, 6.476], [5.402, 3.393, 7.969], [4.64, 0.647, 6.607], [7.857, 0.07, 11.432], [2.52, 8.545, 5.656], [3.487, 4.517, 9.941], [1.077, 5.396, 6.956], [4.209, 0.743, 9.584], [9.558, 6.74, 8.188], [8.636, 4.002, 7.07], [9.686, 0.908, 9.62], [3.142, 7.571, 11.76], [3.071, 0.876, 6.362], [10.462, 2.067, 8.829], [3.004, 10.196, 9.539], [8.315, 6.224, 14.533], [7.837, 7.089, 9.898], [6.11, 0.491, 16.799], [7.762, 3.959, 11.14], [8.063, 2.489, 10.555], [1.882, 6.497, 14.236], [6.302, 10.215, 11.662], [1.106, 8.886, 6.373], [9.399, 5.751, 20.513], [4.436, 5.568, 5.974], [0.708, 10.421, 5.913], [0.892, 3.031, 9.843], [4.964, 9.688, 5.973], [10.241, 6.297, 6.768], [1.336, 2.779, 5.87], [8.01, 7.831, 14.072], [5.43, 5.367, 11.841], [5.167, 4.641, 13.24], [2.438, 3.264, 10.327], [8.895, 1.192, 11.014], [4.296, 6.453, 11.496], [8.936, 4.908, 10.456], [2.011, 4.146, 6.502], [10.031, 1.227, 12.205], [1.316, 8.785, 8.0], [4.153, 4.334, 8.454], [5.826, 0.135, 13.149], [5.995, 3.208, 6.445], [0.04, 7.7, 5.99], [4.352, 5.691, 7.595], [2.074, 4.867, 14.337], [1.933, 6.916, 12.672], [7.597, 3.036, 6.339], [9.241, 5.176, 6.101], [6.399, 7.932, 14.122], [3.898, 2.153, 16.657], [7.406, 7.53, 11.388], [9.753, 3.099, 7.811], [8.504, 8.014, 12.519], [5.626, 4.54, 5.58], [3.855, 8.33, 7.894], [4.02, 8.399, 6.265], [4.667, 7.1, 5.528], [5.421, 1.825, 5.841], [1.115, 1.322, 8.021], [6.253, 8.654, 11.25], [2.792, 3.655, 7.856], [5.012, 0.698, 8.191], [2.661, 8.774, 8.917], [3.067, 4.83, 5.46], [6.186, 4.384, 10.729], [8.626, 5.834, 9.156], [10.507, 8.685, 17.61], [4.627, 5.482, 18.176], [2.404, 2.058, 24.261], [5.197, 3.071, 17.178], [2.931, 8.913, 20.061], [2.813, 0.419, 20.496], [7.654, 8.455, 23.834], [2.402, 5.869, 22.739], [0.654, 8.456, 23.837], [0.654, 3.205, 23.836], [7.654, 6.982, 22.446], [9.049, 6.626, 17.182], [0.653, 9.707, 22.252], [0.601, 3.018, 18.69], [0.654, 1.734, 22.446], [5.905, 7.31, 24.26], [0.654, 4.457, 22.254], [6.089, 7.25, 19.041], [9.402, 9.749, 24.207], [5.995, 0.656, 20.618], [2.314, 5.603, 20.665], [2.233, 0.587, 13.042], [9.403, 2.058, 24.26], [8.426, 1.111, 15.655], [4.154, 8.455, 23.837], [7.653, 1.733, 22.446], [4.045, 10.439, 13.894], [5.903, 5.869, 22.738], [3.4, 9.253, 18.103], [10.596, 1.13, 17.164], [5.73, 3.314, 20.054], [4.004, 1.1, 17.948], [2.403, 7.309, 24.262], [3.114, 3.259, 19.839], [5.903, 0.62, 22.736], [9.404, 7.308, 24.262], [5.797, 5.584, 15.805], [4.316, 7.454, 19.876], [4.152, 4.455, 22.255], [10.124, 7.346, 19.015], [7.653, 9.706, 22.25], [4.971, 7.455, 15.327], [4.152, 9.705, 22.253], [6.088, 5.796, 20.587], [2.401, 9.75, 24.21], [2.403, 0.62, 22.737], [0.654, 6.983, 22.447], [9.404, 0.62, 22.735], [5.903, 2.059, 24.261], [5.903, 4.501, 24.212], [8.436, 10.459, 18.224], [7.926, 8.002, 19.604], [7.653, 3.205, 23.837], [4.154, 1.733, 22.447], [0.636, 5.75, 18.557], [4.153, 6.982, 22.45], [7.651, 4.456, 22.253], [2.4, 4.5, 24.213], [4.283, 1.688, 19.917], [9.404, 5.869, 22.737], [7.597, 9.958, 20.041], [7.977, 2.514, 18.046], [3.104, 7.042, 15.08], [9.595, 9.95, 16.522], [4.103, 4.928, 20.172], [9.403, 4.498, 24.21], [9.221, 3.19, 20.284], [9.609, 1.643, 18.958], [5.904, 9.751, 24.21], [0.572, 4.501, 20.057], [7.533, 4.214, 20.165], [4.154, 3.204, 23.838], [7.284, 1.847, 16.559], [6.942, 4.593, 14.123], [5.616, 7.9, 17.14], [9.636, 6.054, 15.763], [5.813, 4.686, 17.255], [0.303, 10.272, 14.705], [4.914, 9.744, 17.434], [4.377, 9.396, 15.594], [0.497, 6.888, 14.998], [4.019, 1.489, 15.204], [2.319, 3.355, 11.956], [0.017, 4.559, 12.726], [6.786, 6.252, 12.17], [2.657, 3.123, 16.717], [8.678, 8.733, 15.184], [0.747, 2.411, 14.402], [9.269, 0.467, 20.573], [5.822, 9.42, 18.916], [9.993, 4.447, 15.945], [0.764, 2.957, 16.691], [3.438, 2.076, 9.964], [7.131, 5.204, 18.275], [1.261, 3.786, 13.276], [1.192, 8.185, 19.939], [7.055, 3.284, 15.646], [0.654, 0.866, 13.538]]}, "run_times": ["melt and quench of 2 cells with the learned potential PET-MAD, 64 runs (170 atoms): 3,135 to 6,532 s each on 4 vCPUs (AMD EPYC).", "r²SCAN relaxation, 127 runs (170 atoms): 95 to 1,466 s each on 16 vCPUs (AMD EPYC, Intel Xeon).", "HSE06 single point, 4 runs (170 atoms): 606 to 835 s each on 16 vCPUs (AMD EPYC)."]}